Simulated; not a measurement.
{"material": "amorphous Be₀.₇Hf₀.₃O₁.₃ on InGaAs₂", "family": "amorphous insulators on silicon, germanium and other cubic channels", "design": {"channel": "InGaAs2", "host": "Be", "guest": "Hf", "share": 0.3, "nitrogen": 0}, "what": "one cell of amorphous Be₀.₇Hf₀.₃O₁.₃", "formula": "Be38Hf16O70", "method": "Quenched from the melt with the learned potential PET-MAD, which also gave the vibrations, and relaxed with its cell in r²SCAN (our DFT code). The gap with vibrations is from one snapshot, so its difference from the gap at rest is noisy. A gap is at Γ. It passes over one filled level for every 20 anions, and up to as many empty ones that are spread over fewer than ten atoms. The optical permittivity is from r²SCAN in VASP.", "check_against_measurements": {"summary": "This method failed its check, against internal photoemission from one group on 12 channels and photoemission from seven groups on silicon. Between channels, a change in the insulator's conduction edge over the channel's valence edge was 0.68 eV off (root mean square), where 0.5 was allowed and predicting no change gives 0.70. A change of insulator was 0.69 eV off for electrons, against 0.64, and 0.87 for holes, against 0.92. Without silica, both were about twice as far off as predicting no change. Against internal photoemission, the conduction edges of insulators other than silica lay 0.5 eV too low on silicon, on average, and 0.5 eV too high on germanium. Barriers for holes were 0.7 eV too high on average, and Al₂O₃'s and HfO₂'s on silicon 0.9 to 2.3 eV too high. Nine of the alloy channels weren't compared, SiGe among them. The channel's gap, which the barrier for electrons subtracts, is unchecked, as are the density, the permittivity and the bonds.", "properties": {}}, "caveats": ["By our own rule, a cell is partly crystallised if its cations' strongest Bragg peak is over half a perfect crystal's. Glassy ones have 0.15 to 0.4 of it, and some lie between.", "The hybrid's gaps of these glasses can miss those of real films by about 2 eV either way. Silica's is 9.9 eV against a measured 8.9 (Afanas'ev and Stesmans, 2000)."], "quench_ps": 14.7, "partly_crystallised": false, "density_g_cm3": 5.735, "optical_permittivity_zz": 3.312, "gap_ev": {"r2scan": 4.732, "hse06": 5.883, "dielectric_dependent_pbe0": 7.17, "dielectric_dependent_pbe0_with_vibrations": 6.882}, "cations": {"Be": {"anions_around": 3.579, "median_bond_angstrom": 1.594}, "Hf": {"anions_around": 6.75, "median_bond_angstrom": 2.125}}, "largest_force_left_ev_angstrom": 0.022, "structure_from_learned_potential": {"lattice_angstrom": [[10.785, 0.0, 0.0], [0.0, 10.785, 0.0], [0.0, 0.0, 10.785]], "sites_fractional": [["Be", 0.416, 0.8185, 0.1906], ["Be", 0.5171, 0.2478, 0.6068], ["O", 0.6335, 0.092, 0.1388], ["Be", 0.4435, 0.3212, 0.4315], ["O", 0.1333, 0.5234, 0.1513], ["O", 0.7788, 0.2868, 0.7009], ["O", 0.6878, 0.8958, 0.6287], ["Be", 0.9392, 0.0082, 0.5086], ["Be", 0.101, 0.3382, 0.5847], ["O", 0.6819, 0.345, 0.155], ["Be", 0.966, 0.477, 0.4561], ["O", 0.2146, 0.8641, 0.885], ["Be", 0.0038, 0.4535, 0.2064], ["O", 0.0103, 0.3278, 0.6975], ["O", 0.8505, 0.1133, 0.5132], ["O", 0.4733, 0.7777, 0.7012], ["Be", 0.1318, 0.0741, 0.2335], ["Hf", 0.2646, 0.5239, 0.5814], ["O", 0.8714, 0.0286, 0.1509], ["Be", 0.8804, 0.3892, 0.6774], ["O", 0.3117, 0.3024, 0.8962], ["O", 0.4231, 0.0581, 0.249], ["O", 0.7757, 0.1801, 0.984], ["O", 0.1205, 0.2352, 0.4811], ["Hf", 0.2039, 0.3727, 0.0397], ["Hf", 0.8459, 0.9011, 0.8032], ["O", 0.9929, 0.3997, 0.336], ["O", 0.7189, 0.262, 0.3831], ["Be", 0.3176, 0.2552, 0.7532], ["O", 0.1152, 0.4896, 0.8844], ["O", 0.9847, 0.368, 0.0737], ["Be", 0.0512, 0.273, 0.3568], ["Be", 0.6239, 0.9073, 0.4836], ["Hf", 0.4632, 0.4265, 0.8766], ["O", 0.8838, 0.5044, 0.7987], ["Be", 0.3862, 0.5573, 0.3841], ["O", 0.9232, 0.874, 0.4643], ["O", 0.5559, 0.6108, 0.1273], ["Be", 0.5172, 0.076, 0.4916], ["Be", 0.4061, 0.8557, 0.6031], ["O", 0.2065, 0.0382, 0.35], ["O", 0.7603, 0.5926, 0.9888], ["O", 0.266, 0.8784, 0.5548], ["Be", 0.8249, 0.1653, 0.6432], ["O", 0.0649, 0.0031, 0.5804], ["Be", 0.4367, 0.6617, 0.7817], ["O", 0.3613, 0.0643, 0.9546], ["Be", 0.3406, 0.7889, 0.9537], ["O", 0.3764, 0.6567, 0.4865], ["O", 0.8768, 0.6473, 0.4109], ["O", 0.7079, 0.7618, 0.8133], ["O", 0.3113, 0.7696, 0.097], ["Hf", 0.081, 0.8134, 0.5555], ["Be", 0.6282, 0.2862, 0.2794], ["O", 0.1596, 0.7177, 0.4076], ["Be", 0.7655, 0.5654, 0.482], ["O", 0.2468, 0.1205, 0.7272], ["O", 0.3166, 0.6659, 0.8674], ["O", 0.3503, 0.4323, 0.4432], ["Be", 0.1108, 0.3895, 0.7738], ["Be", 0.7268, 0.1333, 0.4382], ["Be", 0.3, 0.7735, 0.4393], ["O", 0.4329, 0.5229, 0.6999], ["Be", 0.6134, 0.7987, 0.7013], ["O", 0.3376, 0.8348, 0.3104], ["Be", 0.6447, 0.0212, 0.6875], ["Be", 0.6467, 0.2248, 0.0741], ["O", 0.5762, 0.0363, 0.8201], ["O", 0.7935, 0.0678, 0.7478], ["Hf", 0.1941, 0.69, 0.2239], ["O", 0.4065, 0.1853, 0.5069], ["O", 0.2308, 0.3641, 0.6854], ["O", 0.1065, 0.209, 0.9571], ["O", 0.7627, 0.7322, 0.1938], ["O", 0.3533, 0.5865, 0.2534], ["O", 0.5584, 0.8549, 0.1906], ["O", 0.6632, 0.5871, 0.6117], ["O", 0.6292, 0.0349, 0.3878], ["O", 0.7718, 0.8967, 0.9906], ["O", 0.5309, 0.2529, 0.9804], ["Hf", 0.9625, 0.8842, 0.0782], ["Be", 0.3271, 0.9774, 0.3076], ["O", 0.3101, 0.2431, 0.1248], ["Hf", 0.1868, 0.0476, 0.8934], ["Be", 0.5648, 0.0186, 0.243], ["Hf", 0.2261, 0.092, 0.5345], ["O", 0.8978, 0.5508, 0.1777], ["O", 0.5425, 0.6146, 0.8822], ["O", 0.4804, 0.848, 0.9505], ["Hf", 0.6593, 0.2116, 0.8258], ["Hf", 0.9621, 0.177, 0.0686], ["O", 0.3668, 0.4759, 0.0345], ["O", 0.4701, 0.273, 0.7418], ["O", 0.8411, 0.4443, 0.5347], ["O", 0.9837, 0.8005, 0.7237], ["O", 0.6832, 0.5052, 0.3701], ["O", 0.6454, 0.4048, 0.8502], ["O", 0.1089, 0.0043, 0.1064], ["Hf", 0.7084, 0.5232, 0.19], ["Hf", 0.139, 0.7009, 0.8337], ["Be", 0.5451, 0.4999, 0.6014], ["Be", 0.4225, 0.5577, 0.1343], ["O", 0.5638, 0.3723, 0.534], ["O", 0.9992, 0.7117, 0.9668], ["Hf", 0.7118, 0.5681, 0.7933], ["O", 0.6845, 0.7989, 0.4105], ["Be", 0.3898, 0.2033, 0.9961], ["O", 0.0149, 0.7636, 0.2113], ["Be", 0.4762, 0.9859, 0.9078], ["Be", 0.8232, 0.7798, 0.4364], ["Be", 0.8958, 0.6791, 0.256], ["Be", 0.6623, 0.796, 0.273], ["O", 0.1706, 0.6721, 0.6572], ["O", 0.4875, 0.2899, 0.2965], ["O", 0.9856, 0.9827, 0.9087], ["O", 0.0924, 0.4771, 0.53], ["O", 0.0508, 0.1915, 0.2372], ["Be", 0.403, 0.1992, 0.2267], ["O", 0.613, 0.135, 0.6006], ["Hf", 0.6304, 0.7516, 0.0111], ["O", 0.4816, 0.9391, 0.5202], ["Be", 0.7058, 0.3783, 0.463], ["Be", 0.7475, 0.0378, 0.0704], ["Hf", 0.9405, 0.5339, 0.9793]]}, "structure_after_r2scan": {"lattice_angstrom": [[10.588, 0.073, -0.015], [0.073, 10.76, -0.038], [-0.015, -0.038, 10.977]], "sites_fractional": [["Be", 0.4271, 0.81, 0.1922], ["Be", 0.5201, 0.2478, 0.6044], ["O", 0.6254, 0.1189, 0.1536], ["Be", 0.4455, 0.3165, 0.4291], ["O", 0.1215, 0.5323, 0.1384], ["O", 0.7715, 0.2811, 0.6904], ["O", 0.686, 0.8898, 0.622], ["Be", 0.9378, 0.0045, 0.5172], ["Be", 0.1051, 0.3443, 0.587], ["O", 0.6679, 0.3534, 0.1446], ["Be", 0.9704, 0.4814, 0.4496], ["O", 0.2132, 0.863, 0.8975], ["Be", 0.0002, 0.45, 0.205], ["O", 0.0067, 0.3369, 0.6954], ["O", 0.8462, 0.1096, 0.502], ["O", 0.4778, 0.7767, 0.6987], ["Be", 0.1209, 0.0618, 0.2501], ["Hf", 0.2688, 0.5273, 0.5797], ["O", 0.8578, 0.0364, 0.1627], ["Be", 0.8765, 0.3588, 0.6398], ["O", 0.3115, 0.307, 0.8925], ["O", 0.412, 0.0563, 0.2492], ["O", 0.769, 0.1775, 0.986], ["O", 0.1233, 0.2381, 0.4848], ["Hf", 0.2076, 0.3779, 0.038], ["Hf", 0.8518, 0.9096, 0.8199], ["O", 0.0094, 0.4042, 0.3336], ["O", 0.7253, 0.2585, 0.3587], ["Be", 0.3183, 0.2599, 0.7526], ["O", 0.1175, 0.4884, 0.8902], ["O", 0.9824, 0.3635, 0.0781], ["Be", 0.0597, 0.2745, 0.3581], ["Be", 0.6255, 0.9031, 0.4826], ["Hf", 0.4662, 0.4314, 0.8753], ["O", 0.9036, 0.5493, 0.8152], ["Be", 0.3882, 0.5472, 0.3808], ["O", 0.9229, 0.8677, 0.4773], ["O", 0.5498, 0.6341, 0.1338], ["Be", 0.5222, 0.0755, 0.4889], ["Be", 0.4122, 0.8543, 0.6004], ["O", 0.2016, 0.0275, 0.3618], ["O", 0.7566, 0.5938, 0.9987], ["O", 0.2708, 0.8728, 0.5551], ["Be", 0.7774, 0.1521, 0.6202], ["O", 0.0665, 0.0038, 0.5858], ["Be", 0.4398, 0.6629, 0.7791], ["O", 0.3575, 0.0672, 0.9492], ["Be", 0.3395, 0.7838, 0.9539], ["O", 0.3858, 0.6514, 0.4807], ["O", 0.8777, 0.6399, 0.4169], ["O", 0.7147, 0.7649, 0.8147], ["O", 0.329, 0.741, 0.0973], ["Hf", 0.0864, 0.8114, 0.5625], ["Be", 0.6247, 0.261, 0.2572], ["O", 0.164, 0.7131, 0.414], ["Be", 0.7637, 0.5576, 0.481], ["O", 0.2479, 0.1242, 0.7258], ["O", 0.3166, 0.6659, 0.8613], ["O", 0.349, 0.4265, 0.4451], ["Be", 0.1057, 0.4002, 0.7731], ["Be", 0.7423, 0.1275, 0.4038], ["Be", 0.3049, 0.768, 0.4387], ["O", 0.4399, 0.5231, 0.6968], ["Be", 0.621, 0.7939, 0.7], ["O", 0.3384, 0.8275, 0.3058], ["Be", 0.6415, 0.0109, 0.6895], ["Be", 0.6421, 0.2359, 0.0628], ["O", 0.5719, 0.0334, 0.8166], ["O", 0.792, 0.062, 0.7422], ["Hf", 0.1945, 0.6889, 0.2305], ["O", 0.4117, 0.184, 0.5085], ["O", 0.2304, 0.3702, 0.686], ["O", 0.1152, 0.2003, 0.9694], ["O", 0.7807, 0.7562, 0.1912], ["O", 0.3452, 0.571, 0.2532], ["O", 0.563, 0.87, 0.1904], ["O", 0.6753, 0.581, 0.6142], ["O", 0.6294, 0.0359, 0.3835], ["O", 0.7605, 0.9079, 0.9957], ["O", 0.5292, 0.2538, 0.9695], ["Hf", 0.9445, 0.8772, 0.102], ["Be", 0.3232, 0.971, 0.3098], ["O", 0.3172, 0.2477, 0.118], ["Hf", 0.1834, 0.0475, 0.884], ["Be", 0.5576, 0.0224, 0.2432], ["Hf", 0.2274, 0.0926, 0.5369], ["O", 0.8873, 0.5473, 0.1879], ["O", 0.5465, 0.6171, 0.88], ["O", 0.4763, 0.8498, 0.9494], ["Hf", 0.6583, 0.2099, 0.8217], ["Hf", 0.9655, 0.1699, 0.0759], ["O", 0.37, 0.4843, 0.0302], ["O", 0.4737, 0.2754, 0.7376], ["O", 0.8419, 0.4289, 0.5175], ["O", 0.9953, 0.8154, 0.738], ["O", 0.6778, 0.5068, 0.3676], ["O", 0.6545, 0.4049, 0.8518], ["O", 0.0964, 0.9854, 0.1342], ["Hf", 0.6951, 0.5238, 0.189], ["Hf", 0.1323, 0.7013, 0.8383], ["Be", 0.554, 0.4955, 0.6007], ["Be", 0.4053, 0.5896, 0.1229], ["O", 0.5701, 0.3673, 0.5284], ["O", 0.9996, 0.7243, 0.9817], ["Hf", 0.7232, 0.5679, 0.7966], ["O", 0.6858, 0.7977, 0.4046], ["Be", 0.3871, 0.2063, 0.9898], ["O", 0.0142, 0.7572, 0.2276], ["Be", 0.4708, 0.9849, 0.9024], ["Be", 0.8235, 0.7736, 0.4434], ["Be", 0.8952, 0.6754, 0.2636], ["Be", 0.6724, 0.8116, 0.2683], ["O", 0.1694, 0.6707, 0.6635], ["O", 0.4855, 0.2825, 0.2972], ["O", 0.9807, 0.9952, 0.9309], ["O", 0.0928, 0.4811, 0.531], ["O", 0.0526, 0.1878, 0.2445], ["Be", 0.3985, 0.198, 0.2237], ["O", 0.619, 0.1302, 0.6051], ["Hf", 0.6321, 0.7569, 0.0067], ["O", 0.4819, 0.9403, 0.516], ["Be", 0.7038, 0.3728, 0.4421], ["Be", 0.7389, 0.0524, 0.0784], ["Hf", 0.9456, 0.5437, 0.9955]]}, "run_times": ["r²SCAN and HSE06 on the channel's crystal in our DFT code (8 atoms): 279 s on 16 vCPUs (AMD EPYC).", "melt, quench and vibrations of the glass with PET-MAD, 6 runs (124 atoms): 1,548 to 3,564 s each on 4 vCPUs (AMD EPYC, Intel Xeon).", "r²SCAN relaxation of the glass in our DFT code, 6 runs (124 atoms): 141 to 421 s each on 16 vCPUs (AMD EPYC, Intel Xeon).", "levels of the glass in our DFT code, once with HSE06 and twice with dielectric-dependent PBE0, 6 runs (124 atoms): 295 to 444 s each on 16 vCPUs (AMD EPYC).", "melt and quench of the insulator on the channel with PET-MAD, 10 runs (275 atoms): 703 to 1,201 s each on 16 vCPUs (AMD EPYC, Intel Xeon).", "r²SCAN relaxation of the stack in our DFT code, 10 runs (275 atoms): 259 to 824 s each on 16 vCPUs (AMD EPYC, Intel Xeon)."]}